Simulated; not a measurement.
{"formula": "Sc4Ru3Au", "space_group": "P4/mmm", "property": "Mössbauer parameters", "of": {"nucleus": "99Ru"}, "method": {"name": "r²SCAN", "program": "dft", "known_error": "In our tests its isomer shifts missed 11 measured ones by 0.06 mm/s on average, of a range of 1.9."}, "notes": ["The parameters are for atoms at rest. Velocities are for the γ ray of 89.4 keV. The coupling is eQVzz, for the excited level's tabulated quadrupole moment Q of +231 mb (Stone, IAEA, INDC(NDS)-0833, 2021). A site's number counts its element's sites in the structure's order.", "The isomer shift is against Ru metal, from the density at the nucleus by a straight line that is fitted to the measured shifts of 11 sites. Four of those are complex ions, which we calculated in salts of our own choice. We haven't compared this nucleus's calculated couplings with measured ones.", "Spin–orbit coupling is left out, which can move the gradients at and beside Au. In our tests it moved some heavy elements' by next to nothing, and Bi's in Bi₂Se₃ by over half."], "structure": {"cell": {"a": 4.557, "c": 6.512}, "sites": [["Sc", "4i", 0, 0.5, 0.2387], ["Ru", "1a", 0, 0, 0], ["Ru", "1b", 0, 0, 0.5], ["Ru", "1c", 0.5, 0.5, 0], ["Au", "1d", 0.5, 0.5, 0.5]], "relaxed_in": "r²SCAN", "starting_structure": "a calculated one from the Alexandria database"}, "values": {"sites": {"Ru1": {"isomer_shift_mm_per_s": -0.11, "quadrupole_coupling_mm_per_s": -0.01, "Vzz_1e21_V_per_m2": -0.144, "asymmetry": 0, "Vzz_axis": "along c"}, "Ru2": {"isomer_shift_mm_per_s": -0.22, "quadrupole_coupling_mm_per_s": -0.56, "Vzz_1e21_V_per_m2": -7.26, "asymmetry": 0, "Vzz_axis": "along c"}, "Ru3": {"isomer_shift_mm_per_s": -0.06, "quadrupole_coupling_mm_per_s": 0.71, "Vzz_1e21_V_per_m2": 9.16, "asymmetry": 0, "Vzz_axis": "along c"}}, "mean_isomer_shift_mm_per_s": -0.13}, "ground_state": {"method": "r²SCAN", "program": "dft", "energy_above_hull_meV_per_atom": 14, "magnetic_order": "none"}, "notes_on_the_results": {"notes": ["By Löwdin's projections, Ru1's d orbitals hold 7.59 electrons, and dxy + dx²−y² − (dxz + dyz)/2 − dz² is −0.02, with z along the axis of Vzz; Ru2's d orbitals hold 7.67 electrons, and dxy + dx²−y² − (dxz + dyz)/2 − dz² is −0.02, with z along the axis of Vzz; Ru3's d orbitals hold 7.63 electrons, and dxy + dx²−y² − (dxz + dyz)/2 − dz² is −0.01, with z along the axis of Vzz. These counts move charge from anions to cations, so they compare only between sites with like neighbours, and to about 0.03 electron. A positive imbalance makes Vzz more positive, but uneven p orbitals, which aren't counted, often outweigh it."]}, "run_times": {"this_property": ["r²SCAN single point with electric field gradients (8 atoms, 2,916 k-points): 15 s on 16 vCPUs (AMD EPYC).", "r²SCAN single point with electric field gradients (8 atoms, 1,372 k-points): 30 s on 4 vCPUs (AMD EPYC).", "r²SCAN single point (8 atoms, 640 k-points): 21 s on 4 vCPUs (AMD EPYC).", "Together these used 7.4 vCPU-minutes."]}}